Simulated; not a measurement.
{"formula": "NaFe(PO4)F", "space_group": "C2/c", "property": "magnetic ground state among collinear orders", "method": {"name": "r²SCAN+U (U = 2.5 eV on Fe)", "program": "dft", "known_error": "On oxides and halides with a U in our tests, it told rightly whether a magnet has a net moment or is an antiferromagnet in 158 of 184, missed measured ordered moments by 0.3 μB on average, and gave an order to 10 of 11 that really have none. Its competing phases and elements may have used any of our builds. Put on one zero, their energies agreed within 0.13 meV per atom in nine of ten, but about one magnetic run in fifty ended in another state."}, "notes": ["The moments are spins alone, and a site's is that within a sphere whose radius is about 0.4 of its atom's shortest bond.", "A label such as O1 counts that element's sites, in the structure's order.", "In our tests on oxides, the gap in r²SCAN with a U missed measured ones by 0.5 eV on average, and was about as often too wide as too narrow."], "caution": "Some of these results are doubtful; see the notes after them.", "values": {"magnetic_order": "antiferromagnetic", "kind_of_order_is_decided_in_this_method": true, "net_moment_μB_per_formula_unit": 0.0, "site_moments_μB": {"Fe": [4.04, -4.04], "O1": [0.07, -0.07], "O2": [0.07, -0.07]}, "list_of_orders": [{"order": "the ground state's order (spins opposed in all of the Fe–Fe pairs at 3.63 Å and all at 5.36 Å)", "energy_meV_per_magnetic_atom": -48}, {"order": "spins opposed in all of the Fe–Fe pairs at 3.63 Å and none at 5.36 Å", "energy_meV_per_magnetic_atom": -45}, {"order": "spins opposed in all of the Fe–Fe pairs at 3.63 Å and half at 5.36 Å", "energy_meV_per_magnetic_atom": -44}, {"order": "spins opposed in half of the Fe–Fe pairs at 3.63 Å and all at 5.36 Å", "energy_meV_per_magnetic_atom": -29}, {"order": "parallel spins", "energy_meV_per_magnetic_atom": 0}]}, "structure": {"cell": {"a": 6.557, "b": 8.467, "c": 7.251, "beta": 115.64}, "sites": [["Na", "4e", 0, 0.3376, 0.25], ["Fe", "4a", 0, 0, 0], ["P", "4e", 0, 0.6843, 0.25], ["O", "8f", 0.1027, 0.212, 0.6358], ["O", "8f", 0.1823, 0.4258, 0.903], ["F", "4e", 0, 0.0824, 0.25]], "relaxed_in": "r²SCAN+U (U = 2.5 eV on Fe)", "starting_structure": "a calculated one from the Open Quantum Materials Database"}, "ground_state": {"method": "r²SCAN+U", "program": "dft", "energy_above_hull_meV_per_atom": 0}, "notes_on_the_results": {"notes": ["By their coarse meshes of k-points, the list's energies can be several meV off.", "Spins are opposed in all of the Fe–Fe pairs at 3.63 Å. The spins form alternating (1 0 −1) layers, 2.9 Å apart.", "This is the lowest state found from ten collinear starts. The list's distances and energies, per Fe, are from rougher runs with fewer k-points, on the structure relaxed from parallel spins. With the two compared states relaxed and with the full k-points, this state lies 49 meV per Fe below parallel spins. The list leaves out further states, from −24 up."]}}